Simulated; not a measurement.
{"formula": "CdSiAsP", "space_group": "Cc", "property": "Raman spectrum", "method": {"name": "harmonic modes at Γ, from force constants, Born charges and Raman tensors by perturbation theory in r²SCAN, with Placzek's formula for a powder's areas at 532 nm and 300 K, off resonance", "program": "The DFT code, with our own scripts for the modes, their symmetries and their areas", "known_error": "In our tests on 40 insulators, half of 110 measured Raman lines were met within 1.4%, and nine in ten within 7%; the line of largest area was the one that is measured strongest in 8 of 10 crystals (whose spectra we took from memory), and no efficiency was set against a measured one."}, "notes": ["Strongest means of largest area. Widths aren't calculated, and a narrow line may stand taller.", "Only a few kinds of bond are examined in naming a mode's motion, so it may also stretch others.", "Stability away from Γ wasn't calculated.", "The remaining notes are on the crystal's structure and ground state.", "The gap in r²SCAN is typically 20 to 30% too narrow, by our tests."], "caution": "Some of these results are doubtful; see the notes after them.", "values": {"lines_allowed_by_symmetry": 21, "strongest_line_cm-1": 269, "strongest_line_percent_of_area": 15, "strongest_line_efficiency_1e-9_per_cm_per_sr": 420, "total_efficiency_1e-9_per_cm_per_sr": 2800, "lines": [{"frequency_cm-1": 59, "symmetry": "A″", "area_percent_of_strongest": 14, "kinetic_energy_and_motion": "Cd 71%, As 21%"}, {"frequency_cm-1": 60, "symmetry": "A′", "area_percent_of_strongest": 7, "kinetic_energy_and_motion": "Cd 72%, As 17%"}, {"frequency_cm-1": 83, "symmetry": "A″", "area_percent_of_strongest": 88, "kinetic_energy_and_motion": "Cd 89%"}, {"frequency_cm-1": 94, "symmetry": "A′", "area_percent_of_strongest": 91, "kinetic_energy_and_motion": "Cd 44%, As 29%, Si 20%"}, {"frequency_cm-1": 130, "symmetry": "A″", "area_percent_of_strongest": 39, "kinetic_energy_and_motion": "As 38%, Cd 36%, Si 18%"}, {"frequency_cm-1": 136, "symmetry": "A′", "area_percent_of_strongest": 57, "kinetic_energy_and_motion": "Cd 40%, Si 25%, P 21%"}, {"frequency_cm-1": 189, "symmetry": "A″", "area_percent_of_strongest": 5, "kinetic_energy_and_motion": "As 78%, Cd 18%"}, {"frequency_cm-1": 192, "symmetry": "A′", "area_percent_of_strongest": 9, "kinetic_energy_and_motion": "As 67%, Cd 22%"}, {"frequency_cm-1": 193, "symmetry": "A″", "area_percent_of_strongest": 8, "kinetic_energy_and_motion": "As 66%, Cd 24%"}, {"frequency_cm-1": 201, "symmetry": "A′", "area_percent_of_strongest": 15, "kinetic_energy_and_motion": "As 63%, Cd 17%"}, {"frequency_cm-1": 269, "symmetry": "A′", "area_percent_of_strongest": 100, "kinetic_energy_and_motion": "P 63%, Si 18%, As 16%"}, {"frequency_cm-1": 273, "symmetry": "A″", "area_percent_of_strongest": 45, "kinetic_energy_and_motion": "P 55%, As 24%"}, {"frequency_cm-1": 282, "symmetry": "A″", "area_percent_of_strongest": 18, "kinetic_energy_and_motion": "P 72%, Si 16%"}, {"frequency_cm-1": 285, "symmetry": "A′", "area_percent_of_strongest": 15, "kinetic_energy_and_motion": "P 84%"}, {"frequency_cm-1": 300, "symmetry": "A″", "area_percent_of_strongest": 28, "kinetic_energy_and_motion": "P 55%, Si 22%, As 22%"}, {"frequency_cm-1": 377, "symmetry": "A′", "area_percent_of_strongest": 29, "kinetic_energy_and_motion": "Si 74%, As 25%; stretches Si–As"}, {"frequency_cm-1": 386, "symmetry": "A″", "area_percent_of_strongest": 11, "kinetic_energy_and_motion": "Si 89%; stretches Si–As"}, {"frequency_cm-1": 419, "symmetry": "A′", "area_percent_of_strongest": 64, "kinetic_energy_and_motion": "Si 67%, P 30%; stretches Si–P and Si–As"}, {"frequency_cm-1": 435, "symmetry": "A″", "area_percent_of_strongest": 9, "kinetic_energy_and_motion": "Si 57%, P 42%; stretches Si–P"}, {"frequency_cm-1": 447, "symmetry": "A″", "area_percent_of_strongest": 4, "kinetic_energy_and_motion": "Si 57%, P 41%; stretches Si–P"}, {"frequency_cm-1": 470, "symmetry": "A′", "area_percent_of_strongest": 21, "kinetic_energy_and_motion": "P 51%, Si 49%; stretches Si–P"}], "optical_modes_by_where_symmetry_allows_them": {"Raman and infrared": "10A′ + 11A″"}, "mean_electronic_permittivity": 10.45}, "structure": {"cell": {"a": 8.217, "b": 8.213, "c": 6.694, "beta": 127.05}, "sites": [["Cd", "4a", 0, 0.1332, 0], ["Si", "4a", 0.0128, 0.38, 0.5], ["As", "4a", 0.1545, 0.1443, 0.7493], ["P", "4a", 0.1121, 0.3991, 0.251]], "relaxed_in": "r²SCAN", "starting_structure": "a calculated one from the Open Quantum Materials Database"}, "ground_state": {"method": "r²SCAN", "program": "dft", "energy_above_hull_meV_per_atom": 3, "magnetic_order": "none"}, "notes_on_the_results": {"notes": ["The line at 94 cm⁻¹ is 91% as strong as the strongest, so a small error could make them change places.", "In the vibration at 269 cm⁻¹, with the largest move of an atom taken as 0.1 Å, the first-order changes of length include +0.02 Å for Si–P (2.26 Å long), +0.04 to +0.06 Å for Si–As (2.36 Å long), −0.10 to −0.04 Å for Cd–P (2.56 to 2.57 Å long) and −0.02 to −0.01 Å for Cd–As (2.65 Å long).", "With a least direct gap of only 1.46 eV in r²SCAN, the Raman strengths are rough, and in our test a gap of 1.2 eV gave ZnO the wrong strongest line. They grow fast as a gap narrows, so any error in the gap shows in them, and a laser of 2.33 eV that is near the real gap, or above it, gives other strengths, by resonance.", "Polar modes are given at their transverse frequencies, with only the Raman area that is scattered within about 15 cm⁻¹ of those. Their longitudinal and oblique waves scatter at other frequencies, up to 490 cm⁻¹, and are left out of the lines, the total and the shares."]}, "run_times": {"this_property": ["r²SCAN DFPT Γ-point phonons, permittivity and Born charges with their ground state (8 atoms, 128 k-points, further k-points of its own for the field's response): 90 s on 16 vCPUs (AMD EPYC).", "r²SCAN DFPT Raman tensors and χ⁽²⁾ with their ground state (8 atoms, 4×4×4 k-mesh, 294-point k-mesh for the density and further k-points of its own for the field's response): 10 min on 16 vCPUs (AMD EPYC).", "Together these used 3.1 vCPU-hours."]}}